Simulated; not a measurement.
{"formula": "Sc5ZrPd4", "space_group": "P4/mmm", "property": "optical response and colour of a metal", "method": {"name": "r²SCAN", "program": "dft", "known_error": "In our tests on 21 metals, its reflectance near 633 nm missed the measured one by 4 percentage points in the median, but by 19 to 28 in copper, TiN and AuAl₂, and in an earlier test by 38 in VN."}, "notes": ["The spectrum is that of independent particles, without local fields or spin–orbit coupling. The free electrons' damping isn't calculated, but taken as 0.1 eV. The transitions between bands are smeared by 0.1 eV, and their lifetimes, which would smooth peaks and dips, are left out.", "A reflectance is a flat surface's at normal incidence, and the colour is that of its mirror reflection in daylight. They and ε are means over polarisations. The film is free-standing and has that mean ε, and the sunlight is AM1.5G. The sphere is far smaller than the wavelength, and a value for a range is a mean over photon energy. The dip is the lowest clear local minimum from 390 to 750 nm, and its place is only rough.", "The lowest plasmon is taken as the first energy at which ε₁ rises through zero with an ε₂ under 2, or under 5 if that zero is sharp. The strongest peak of energy loss can lie far higher. Over 8 eV ε₁ often grazes zero, so the plasmon can be many eV wide, and another zero could have counted. Its energy hasn't been tested against measurement."], "values": {"unscreened_plasma_energy_of_free_electrons_eV": 4.79, "least_unscreened_plasma_energy_over_polarisations_eV": 3.06, "polarisation_of_plasmon_and_onset": "across c", "lowest_plasmon_eV": 11.3, "interband_onset_eV": null, "reflectance_percent": {"450 nm": 37, "550 nm": 50, "633 nm": 60, "650 nm": 61}, "permittivity_at_633_nm": {"ε1": -6.6, "ε2": 10}, "dip_in_reflectance": {"wavelength_nm": 400, "reflectance_percent": 27}, "interband_ε2": {"0.5 eV": 61, "0.75 eV": 40, "1 eV": 36, "1.25 eV": 20, "1.5 eV": 14, "2 eV": 9.4, "3 eV": 5.6, "5 eV": 12}, "plasmonic_quality_−ε1/ε2_at_633_nm": 0.66, "colour_CIELAB": {"L*": 77, "a*": 3, "b*": 16, "C*": 16}, "sunlight_absorbed_by_an_opaque_piece_percent": 37, "daylight_through_a_10_nm_film_percent": 45, "width_of_hyperbolic_range_eV": 0.0, "absorption_of_a_small_sphere_in_water_um2_per_um3": {"400 to 700 nm": 30, "700 to 1350 nm": 5.5}, "mean_interband_ε2_from_800_to_2500_nm": 32}, "structure": {"cell": {"a": 3.288, "c": 17.605}, "sites": [["Sc", "1a", 0, 0, 0], ["Sc", "2g", 0, 0, 0.1882], ["Sc", "2g", 0, 0, 0.3747], ["Zr", "1d", 0.5, 0.5, 0.5], ["Pd", "2h", 0.5, 0.5, 0.0946], ["Pd", "2h", 0.5, 0.5, 0.2804]], "relaxed_in": "r²SCAN", "starting_structure": "a calculated one from the Alexandria database"}, "ground_state": {"method": "r²SCAN", "program": "dft", "energy_above_hull_meV_per_atom": 27, "magnetic_order": "none"}, "notes_on_the_results": {"notes": ["The free electrons' plasma energy is 4.79 eV (5.4 across c and 3.1 along c). The plasmon is given for light polarised across c, where the crystal conducts best. That polarisation's ε₁ first rises through zero at 2.77 eV, but with an ε₂ of 6.2 that is too damped to count as a plasmon. The lowest zero that is sharp, or has little loss, is the plasmon at 11.30 eV.", "Up to 8 eV, the mean ε₂ of the transitions between bands has a local peak of 15 at 4.7 eV. For light polarised across c, the ε₂ of the transitions between bands is already over 1 at 0.3 eV, the lowest energy that is looked at, so no onset is given. A clear window, in which it stays under 1 just above the plasmon, is looked for only where the plasmon lies under 5 eV.", "At 633 nm, depending on the polarisation, it reflects 61% across c and 57% along c, a contrast of 4 points.", "Between 0.5 and 5 eV, a small sphere of it in water absorbs with its most prominent peak at 2.77 eV, where its cross-section for each volume is 39 μm² per μm³ and ε is −1.8 + 6.3i for the polarisation that absorbs most. The sphere's plasmon needs ε₁ near −3.5 and a small ε₂.", "From 2.77 eV to 2.91 eV, ε₁ is negative for one polarisation and positive for another, and that is the widest of several such stretches. But to count as hyperbolic it has to be larger in size than ε₂ in both, and no such range is 0.05 eV wide. Within that stretch it comes nearest at 2.86 eV, where ε is 0.67 + 6.0i across c and −0.69 + 5.6i along c."]}, "run_times": {"this_property": ["r²SCAN single point with independent-particle optics (10 atoms, 507 k-points, 180 bands, k·p interpolation between the k-points): 2.5 min on 4 vCPUs (AMD EPYC)."]}}